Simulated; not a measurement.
{"formula": "TiP3O9", "space_group": "Cc", "property": "orbital make-up of the electronic states", "method": {"name": "r²SCAN+U (U = 1.4 eV on Ti), with Löwdin's projections of the states", "program": "our DFT code", "known_error": "In our tests on eleven compounds of Cr to Ni, VASP's U, which acts on other orbitals than our DFT code's, gave the d states 1 to 9 points more of the valence edge, in one made the lowest empty state another band's, and moved the d states' centre up by up to 0.4 eV and the anion's p down by up to 0.6 in the five where those were compared, while another choice of orbitals often changes a share by 10 to 60% of itself."}, "notes": ["Our DFT code projects the states on free atoms' orbitals, made orthogonal by Löwdin's method, and our own script averages over energy, so counts and shares are approximate.", "A shell's centre is the mean energy of the middle 80% of its filled states, over all its element's atoms, and its marks are the means around their 10% and 90% points. Its count includes its share of the bonds, so a formally empty shell has one too.", "Energies are from the valence-band top, and states are counted down to −12 eV. A shell may have gaps between its marks, so its centre is a mean and needn't be a level. Weight in a distant band can pull a mark far out, and the centre too.", "The U lowers the filled states of the shell that it acts on and raises the empty ones, so these figures depend on its size.", "The shares of the highest filled and the lowest empty state are means over any states that are degenerate with them. Those within 0.3 eV can differ, since a flatter band nearby can outweigh that state.", "The rest of the states lies in shells that aren't named, such as most elements' outer s, or in no orbital, as between the atoms. Most metals' empty p shells aren't projected on, so their neighbours' counts and shares take in part of that weight.", "The remaining notes are on the crystal's structure and ground state.", "r²SCAN+U can choose the wrong magnetic order, or give one to a crystal that really has none.", "A U can give moments to a compound with one d electron that really has none, as it does the metal SrVO₃, and VO₂, whose ions really pair."], "caution": "Some of these results are doubtful; see the notes after them.", "values": {"filled_shells": {"Ti 3d": {"electrons_per_atom": 2.0, "centre_eV": -3.39, "lower_mark_eV": -8.4, "upper_mark_eV": 0.0}, "P 3p": {"electrons_per_atom": 0.9, "centre_eV": -7.72, "lower_mark_eV": -11.2, "upper_mark_eV": -4.5}, "O 2p": {"electrons_per_atom": 4.8, "centre_eV": -5.49, "lower_mark_eV": -8.7, "upper_mark_eV": -3.3}}, "shares_within_0.3_eV_of_the_valence_band_top_percent": {"Ti 3d": 84, "O 2p": 12, "P 3p": 1, "the rest": 3}, "shares_within_0.3_eV_of_the_conduction_band_bottom_percent": {"Ti 3d": 88, "O 2p": 7, "P 3p": 2, "the rest": 3}, "shares_of_the_highest_filled_state_percent": {"Ti 3d": 83, "O 2p": 14, "P 3p": 1, "the rest": 2}, "shares_of_the_lowest_empty_state_percent": {"Ti 3d": 88, "O 2p": 5, "P 3p": 3, "the rest": 4}, "other_spins_edge_below_the_valence_band_top_eV": 2.86, "other_spins_edge_above_the_conduction_band_bottom_eV": 0.64, "top_and_bottom_have_opposite_spins": false}, "structure": {"cell": {"a": 13.373, "b": 19.452, "c": 9.581, "beta": 127.24}, "sites": [["Ti", "4a", 0, 0.0794, 0], ["Ti", "4a", 0.0022, 0.4113, 0.0009], ["Ti", "4a", 0.4799, 0.2551, 0.9629], ["P", "4a", 0.1298, 0.1974, 0.3011], ["P", "4a", 0.1307, 0.1368, 0.8105], ["P", "4a", 0.1486, 0.4723, 0.8403], ["P", "4a", 0.2232, 0.3571, 0.7055], ["P", "4a", 0.2536, 0.3112, 0.2551], ["P", "4a", 0.2638, 0.0224, 0.7731], ["P", "4a", 0.3416, 0.1361, 0.6464], ["P", "4a", 0.3492, 0.1975, 0.1489], ["P", "4a", 0.3612, 0.468, 0.6774], ["O", "4a", 0.0205, 0.219, 0.2947], ["O", "4a", 0.0349, 0.1062, 0.8243], ["O", "4a", 0.0536, 0.4626, 0.8734], ["O", "4a", 0.0856, 0.1696, 0.6413], ["O", "4a", 0.101, 0.165, 0.1395], ["O", "4a", 0.1254, 0.311, 0.5643], ["O", "4a", 0.1285, 0.4705, 0.2236], ["O", "4a", 0.133, 0.3337, 0.0888], ["O", "4a", 0.148, 0.0141, 0.1291], ["O", "4a", 0.1588, 0.4011, 0.7701], ["O", "4a", 0.2118, 0.1455, 0.4594], ["O", "4a", 0.2147, 0.1907, 0.9633], ["O", "4a", 0.2265, 0.2594, 0.3583], ["O", "4a", 0.2328, 0.08, 0.8589], ["O", "4a", 0.2562, 0.4101, 0.6121], ["O", "4a", 0.2836, 0.4767, 0.0248], ["O", "4a", 0.3208, 0.0615, 0.6903], ["O", "4a", 0.3322, 0.2688, 0.2119], ["O", "4a", 0.3395, 0.3254, 0.861], ["O", "4a", 0.3413, 0.3646, 0.3828], ["O", "4a", 0.3554, 0.1862, 0.7742], ["O", "4a", 0.3671, 0.0175, 0.4247], ["O", "4a", 0.37, 0.1416, 0.2698], ["O", "4a", 0.3949, 0.4971, 0.8446], ["O", "4a", 0.4456, 0.1337, 0.6301], ["O", "4a", 0.4479, 0.2091, 0.125], ["O", "4a", 0.4664, 0.4418, 0.6792]], "relaxed_in": "r²SCAN+U (U = 1.4 eV on Ti)", "starting_structure": "a measured one from the Crystallography Open Database"}, "ground_state": {"method": "r²SCAN+U", "program": "our DFT code", "energy_above_hull_meV_per_atom": 0, "magnetic_order": "ferromagnetic", "kind_of_order_is_decided_in_this_method": false}, "notes_on_the_results": {"notes": ["What a shell has below the lowest energy that is counted, as in the 2s bands of N, O and F, is left out, so its count can be short. That limit may run through a band here, so the marks and centres of P 3p may depend on it.", "The remaining notes are on the crystal's structure and ground state.", "The magnetic order is undecided, since the lowest states are too close to rank with confidence.", "The gap depends on the order: in r²SCAN+U and on the same k-points, another state, with opposed spins and no net moment, has a gap that is 0.05 eV wider.", "The electrons with a U may settle in several states, and this is the lowest that a search found in this cell."]}, "run_times": {"this_property": ["Our DFT code, r²SCAN+U single point with density of states (78 atoms, 3×3×3 k-mesh, 7×7×7 k-mesh for the density of states, spin-polarised): 34 min on 16 vCPUs (AMD EPYC)."]}}